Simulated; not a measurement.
{"formula": "Rb4CdSi2O7", "space_group": "P-1", "property": "effective masses", "method": {"name": "r²SCAN without spin–orbit coupling or phonons, as the bare bands' conductivity masses, averaged over each edge's carriers at 300 K", "program": "The DFT code and BoltzTraP2 26.3.1", "known_error": "We have no test on bands as narrow as its holes', whose masses depend strongly on the functional, and whose real carriers often hop as small polarons, while in our tests the electrons' masses of 12 semiconductors were 8% off HSE06's."}, "notes": ["A carrier's mass is the harmonic mean over directions.", "The distance to the next band is the least at one k-point, among the states within 0.1 eV of the edge.", "Values are capped at 50 mₑ. A heavier mass is only rough, and the interpolation's noise can make it far too light.", "Coordinates of k are in the reciprocal axes of the conventional cell.", "The remaining notes are on the crystal's structure and ground state.", "The gap in r²SCAN is typically 20 to 30% too narrow, by our tests."], "caution": "Some of these results are doubtful; see the notes after them.", "structure": {"cell": {"a": 6.478, "b": 6.789, "c": 7.095, "alpha": 110.65, "beta": 102.29, "gamma": 104.03}, "sites": [["Rb", "2i", 0.1895, 0.4386, 0.7816], ["Rb", "2i", 0.401, 0.9514, 0.7048], ["Cd", "1a", 0, 0, 0], ["Si", "2i", 0.2909, 0.4321, 0.282], ["O", "1h", 0.5, 0.5, 0.5], ["O", "2i", 0.0567, 0.2842, 0.2981], ["O", "2i", 0.2821, 0.6564, 0.2587], ["O", "2i", 0.3362, 0.2515, 0.0809]], "relaxed_in": "r²SCAN", "starting_structure": "a calculated one from the Open Quantum Materials Database"}, "values": {"electron_mass_mₑ": 0.56, "electron_masses_by_direction_mₑ": {"at 19° from [111]": 0.5, "at 17° from [1−11]": 0.57, "at 12° from [10−1]": 0.62}, "electron_density_of_states_mass_mₑ": 0.55, "effective_density_of_conduction_states_at_300_K_per_cm3": 1e+19, "conduction_bottom_at": "Γ", "distance_to_the_next_conduction_band_eV": 1.85, "hole_mass_mₑ": 10, "hole_masses_by_direction_mₑ": {"at 4° from [011]": 4.6, "at 20° from the normal to the bc plane": 15, "at 13° from [1−11]": "over 50"}, "hole_density_of_states_mass_mₑ": 15, "effective_density_of_valence_states_at_300_K_per_cm3": 1.5e+21, "valence_top_at": "near k = (−0.38, 0.28, 0.25)", "distance_to_the_next_valence_band_eV": 0.25}, "ground_state": {"method": "r²SCAN", "program": "dft", "energy_above_hull_meV_per_atom": 55, "magnetic_order": "none"}, "notes_on_the_results": {"notes": ["Holes, whose edge lies at a point near k = (−0.38, 0.28, 0.25): 4.59 mₑ at 4° from [011], 15.4 at 20° from the normal to the bc plane and 78 at 13° from [1−11], with a harmonic mean of 10.1. Their density-of-states mass, with all bands and valleys, is 15.3 mₑ. At the edge's own wavevector, the next band lies 0.43 eV lower. Among the states within 0.1 eV of the edge, that vertical distance falls to about 0.25 eV.", "HSE06 puts the valence top at zone-boundary point k = (0, 0, 0.5), so the holes' masses may differ from these."]}, "run_times": {"this_property": ["r²SCAN single point with band energies, 5 runs (14 atoms, 48 k-points): from 12 s (bands at 220 k-points) to 25 s (bands at 320 k-points) on 16 vCPUs (Intel Xeon), summing to 85 s.", "r²SCAN single point with band energies (14 atoms, 48 k-points, bands at 1 k-point): 17 s on 4 vCPUs (Intel Xeon).", "BoltzTraP2, band interpolation and Boltzmann transport (14 atoms, 4 bands, 597 irreducible k-points): 9 s on 4 vCPUs (AMD EPYC).", "Together these used 24 vCPU-minutes."]}}